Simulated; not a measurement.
{"formula": "Na2ThSnTe4", "space_group": "P2/m", "property": "spin–orbit splittings at the band edges", "method": {"name": "r²SCAN with spin–orbit coupling", "program": "dft", "known_error": "In our tests on 11 semiconductors with no atom heavier than tellurium, r²SCAN's split-off energies were typically 5% under the measured ones (in Carrier and Wei, arXiv:cond-mat/0403409), while its gaps are usually too narrow, and its spin splittings have had only one test against measurement (Sakano et al., arXiv:1205.3005)."}, "notes": ["The bands, and so the gap, were made self-consistent with spin–orbit coupling, with no atom moved.", "The crystal has an inversion, which with time reversal keeps every level twofold, so no band's spins are split.", "Coordinates of k are in the reciprocal axes of the conventional cell.", "The remaining notes are on the crystal's structure and ground state.", "Without spin–orbit coupling, a narrow gap in r²SCAN+rVV10 of a compound of Sb, Te, Hg or Tl can be too wide as well as too narrow."], "structure": {"cell": {"a": 7.737, "b": 4.533, "c": 7.918, "beta": 109.13}, "sites": [["Na", "1a", 0, 0, 0], ["Na", "1f", 0, 0.5, 0.5], ["Th", "1e", 0.5, 0.5, 0], ["Sn", "1g", 0.5, 0, 0.5], ["Te", "2m", 0.2604, 0, 0.7558], ["Te", "2n", 0.2614, 0.5, 0.2478]], "relaxed_in": "r²SCAN+rVV10", "starting_structure": "a calculated one from the Alexandria database"}, "values": {"r²SCAN_gap_without_the_coupling_eV": 0.99, "r²SCAN_gap_with_the_coupling_eV": 0.96, "valence_top_at": "near k = (0, 0.08, 0.5)", "conduction_bottom_at": "Γ", "valence_spin_splitting_meV": 0, "valence_spin_splitting_coefficient_α_eV_Å": 0, "conduction_spin_splitting_meV": 0, "conduction_spin_splitting_coefficient_α_eV_Å": 0}, "ground_state": {"method": "r²SCAN+rVV10", "program": "dft", "energy_above_hull_meV_per_atom": 18, "magnetic_order": "none"}, "notes_on_the_results": {"notes": ["Without the coupling, neither edge is a threefold level that lies clear of the other bands, so no split-off energy is given."]}, "run_times": {"this_property": ["r²SCAN single point, 2 runs (8 atoms): 7 s (36 k-points) and 10 s (144 k-points) on 4 vCPUs.", "r²SCAN single point with band energies (8 atoms, 100 k-points, bands at 162 k-points): 13 s on 16 vCPUs (Intel Xeon).", "r²SCAN single point with band energies (8 atoms, 100 k-points, bands at 34 k-points): 17 s on 4 vCPUs (Intel Xeon).", "r²SCAN+SOC single point with band energies (8 atoms, 54 k-points, with a search for the band edges over many further k-points): 6 s on 16 vCPUs (AMD EPYC).", "Together these used 7.3 vCPU-minutes."]}}